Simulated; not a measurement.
{"formula": "EuCuScTe3", "space_group": "Cmcm", "property": "band gap", "method": {"name": "HSE06, without phonons or spin–orbit coupling", "program": "our DFT code", "known_error": "In our tests on three rock-salt chalcogenides of divalent europium, HSE06's gap was 1 to 1.5 eV narrower than the measured one, and we have no test on its other compounds."}, "notes": ["The least direct gap is taken within one spin.", "With divalent europium this gap depends on the code: VASP's is usually about 0.3 eV narrower than our DFT code's.", "Spin–orbit coupling, which is left out, may narrow this gap.", "In our tests on 257 tellurides, it took 0.2 eV off the gap in the median, and up to 0.6.", "HSE06 with spin–orbit coupling isn't set up here for magnets.", "Coordinates of k are in the reciprocal axes of the conventional cell.", "The remaining notes are on the crystal's structure and ground state.", "r²SCAN can make the volume of a compound of divalent Eu 5% too small.", "r²SCAN puts europium's filled 4f states too high, so the real gap may be much wider than r²SCAN's.", "r²SCAN+rVV10 can choose the wrong magnetic order, or give one to a crystal that really has none."], "caution": "The crystal's structure or ground state is in some doubt; see the notes after the results.", "structure": {"cell": {"a": 4.211, "b": 14.063, "c": 10.856}, "sites": [["Eu", "4c", 0, 0.2423, 0.25], ["Cu", "4c", 0, 0.5302, 0.25], ["Sc", "4a", 0, 0, 0], ["Te", "4c", 0, 0.9206, 0.25], ["Te", "8f", 0, 0.3606, 0.5572]], "relaxed_in": "r²SCAN+rVV10", "starting_structure": "a calculated one from the Alexandria database"}, "values": {"band_gap_eV": 0.67, "gap_type": "indirect", "valence_top_at": "Γ", "conduction_bottom_at": "zone-boundary point k = (0, 1, 0)", "least_direct_gap_eV": 0.95, "least_direct_gap_at": "zone-boundary point k = (0, 1, 0)", "band_gap_with_spin_orbit_eV": null}, "ground_state": {"method": "r²SCAN+rVV10", "program": "our DFT code", "energy_above_hull_meV_per_atom": 0, "band_gap_eV": 0.07, "band_gap_with_spin_orbit_eV": 0.0, "magnetic_order": "ferromagnetic", "kind_of_order_is_decided_in_this_method": false}, "notes_on_the_results": {"notes": ["Both edges belong to the majority spin.", "The remaining notes are on the crystal's structure and ground state.", "The magnetic order is undecided, since the lowest states are too close to rank with confidence."]}, "run_times": {"this_property": ["Our DFT code, HSE06 single point with band energies, 3 runs (12 atoms, 24 k-points, spin-polarised): from 80 s to 82 s (both of those: bands at 6 k-points) on 16 vCPUs (Intel Xeon), summing to 4.0 min.", "Our DFT code, PBEsol+U single point, 2 runs (12 atoms, 10 k-points, spin-polarised): 17 s each on 4 vCPUs (Intel Xeon).", "Our DFT code, PBEsol+U search for the lowest filling of the orbitals (12 atoms, 10 k-points, spin-polarised, light settings): 19 s on 4 vCPUs (Intel Xeon).", "Together these used 68 vCPU-minutes."]}}